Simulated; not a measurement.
{"formula": "Ag3OsBr8", "space_group": "C222", "property": "band gap", "method": {"name": "HSE06, without phonons or spin–orbit coupling", "program": "dft", "known_error": "In our tests HSE06 left no gap in two magnets that are measured to have one of about 1 eV or more."}, "notes": ["The calculation keeps the crystal's symmetry, so it could miss a gap that needs orbitals or charges to order, or atoms to pair.", "Spin–orbit coupling, which is left out, can open a gap in a partly filled 4d or 5d shell.", "The remaining notes are on the crystal's structure and ground state.", "Without a U, r²SCAN+rVV10 can turn an insulating oxide or halide with moments into a metal.", "The magnetic orders were compared without spin–orbit coupling, which is strong on Os, and can change which is lowest.", "r²SCAN+rVV10 can give a metal moments that are too large, or that the real one lacks, and can choose the wrong order."], "values": {"band_gap_eV": 0.0}, "structure": {"cell": {"a": 7.483, "b": 10.929, "c": 8.133}, "sites": [["Ag", "2a", 0, 0, 0], ["Ag", "4k", 0.25, 0.25, 0.7629], ["Os", "2d", 0, 0, 0.5], ["Br", "4g", 0, 0.2423, 0], ["Br", "4h", 0, 0.2283, 0.5], ["Br", "8l", 0.2366, -0.0045, 0.7128]], "relaxed_in": "r²SCAN+rVV10", "starting_structure": "a calculated one from the Alexandria database"}, "ground_state": {"method": "r²SCAN+rVV10", "program": "dft", "energy_above_hull_meV_per_atom": 22, "band_gap_eV": 0.0, "band_gap_with_spin_orbit_eV": 0.0, "magnetic_order": "antiferromagnetic"}, "run_times": {"this_property": ["HSE06 single point with band energies, 2 runs (24 atoms, 24 k-points, bands at 6 k-points, spin-polarised): 2.4 to 4.4 min each on 32 vCPUs (Intel Xeon).", "PBEsol+U single point, 6 runs (24 atoms, 4 k-points, spin-polarised): 28 to 33 s each on 4 vCPUs (Intel Xeon), summing to 3.0 min.", "PBEsol+U search for the lowest filling of the orbitals (24 atoms, 4 k-points, spin-polarised, light settings): 3.8 min on 4 vCPUs (Intel Xeon).", "Together these used 4.1 vCPU-hours."]}}